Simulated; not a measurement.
{"formula": "Cu2HgSiTe2Se2", "space_group": "Fmm2", "property": "Pockels effect", "method": {"name": "r²SCAN perturbation theory for χ⁽²⁾, the Raman tensors and the Born charges, and r²SCAN+rVV10 finite displacements for the vibrations at Γ, in a clamped cell at 0 K and at low optical frequency", "program": "The DFT code, with our own scripts for combining those by Veithen, Gonze and Ghosez's formula", "known_error": "The error of these figures isn't known, since our tests against measurement counted no such run."}, "notes": ["Copper's filled 3d levels lie too high in r²SCAN, which often makes the gap far too narrow, so the electrons' response may be several times too large.", "The remaining notes are on the crystal's structure and ground state.", "r²SCAN+rVV10 puts Cu's and Ag's filled d levels too high, so such a compound's gap is typically 0.6 to 1.1 eV too narrow, and can close.", "With spin–orbit coupling a gap in r²SCAN+rVV10 is usually too narrow, so it needn't be nearer the real one than the gap without."], "caution": "Some of these results are doubtful; see the notes after them.", "structure": {"cell": {"a": 8.385, "b": 8.45, "c": 11.228}, "sites": [["Cu", "8b", 0.25, 0.25, 0], ["Hg", "4a", 0, 0, 0.2388], ["Si", "4a", 0, 0, 0.7257], ["Te", "8c", 0, 0.2257, 0.873], ["Se", "8d", 0.2225, 0, 0.6039]], "relaxed_in": "r²SCAN+rVV10", "starting_structure": "a calculated one from the Open Quantum Materials Database"}, "values": {"largest_r_pm_per_V": null, "largest_n3r_pm_per_V": null, "largest_n3r_over_the_permittivity_along_the_field_pm_per_V": null}, "ground_state": {"method": "r²SCAN+rVV10", "program": "dft", "energy_above_hull_meV_per_atom": 37, "magnetic_order": "none"}, "notes_on_the_results": {"notes": ["This run failed a check, so its figures are only in these notes, as calculated, and aren't given as values. In r²SCAN+rVV10 the gap is only 0.12 eV, under our limit of 0.3 eV, below which a response of third order may be far off. In r²SCAN+rVV10 the least direct gap is only 0.28 eV, under our limit of 0.7 eV, below which a response of third order depends strongly on the gap, and may not be converged. In r²SCAN+rVV10 the least direct gap is only 0.28 eV, under our limit of 0.3 eV, below which the response to a field may not be converged.", "The electrons' response keeps r²SCAN's own gap, which is about 0.1 eV on its k-mesh, though a mesh can miss the band edges. The cell is clamped, as above its acoustic resonances, so the part that a piezoelectric strain adds is left out.", "r in pm/V, with its electrons' and its ions' parts in brackets, and x, y and z along a, b and c: r₄₂ = −11.2 (−10.2, −0.96), r₁₃ = +9.19 (+4.77, +4.41), r₅₁ = +7.77 (+4.75, +3.02), r₃₃ = +7.32 (+3.87, +3.45), r₂₃ = −4.16 (−7.97, +3.81), and symmetry gives the rest.", "The largest coefficient for any polarisation of the light and direction of the field is 11.4 pm/V, for light polarised at θ = 49° from z and φ = 0° from x, and a field at θ = 43° from z and φ = 0° from x. The clamped permittivity along that field is 18.2.", "Of that coefficient, taken as positive, the electrons give +6.41 pm/V and the ions +4.97. The ions' largest parts come from the vibrations at 50 cm⁻¹ (+2.28 pm/V, with its kinetic energy 61% on Hg and 20% on Te), 22 cm⁻¹ (+1.19 pm/V, with 57% on Hg, 22% on Te and 15% on Cu) and 89 cm⁻¹ (+0.68 pm/V, with 46% on Se, 37% on Cu and 11% on Si).", "The electrons' refractive index n at low frequency is 3.425 for light polarised along a, 3.885 along b and 3.433 along c. A field E changes the refractive index n by −n³rE/2.", "The product n³r reaches 548 pm/V, for light polarised at θ = 49° from z and φ = 90° from x, and a field at θ = 86° from z and φ = −90° from x. There n is 3.673 and r is 11.1 pm/V, of which the electrons give +9.88 pm/V and the ions +1.18. The ions' largest parts come from the vibrations at 37 cm⁻¹ (+0.92 pm/V, with its kinetic energy 34% on Hg, 28% on Cu, 21% on Se and 17% on Te) and 188 cm⁻¹ (+0.89 pm/V, with 55% on Se and 40% on Cu).", "The ratio of n³r to the clamped permittivity along the field reaches 29.3 pm/V, for light polarised at θ = 47° from z and φ = 90° from x, and a field at θ = 78° from z and φ = −90° from x. There n is 3.656, the clamped permittivity is 18.5, and r is 11.1 pm/V, of which the electrons give +9.41 pm/V and the ions +1.70. The ions' largest parts come from the vibrations at 37 cm⁻¹ (+0.91 pm/V, with its kinetic energy 34% on Hg, 28% on Cu, 21% on Se and 17% on Te) and 188 cm⁻¹ (+0.88 pm/V, with 55% on Se and 40% on Cu).", "Spin–orbit coupling, which this response leaves out, closes the crystal's calculated gap, and if it closes the real one these values don't hold."]}, "run_times": {"this_property": ["r²SCAN DFPT Raman tensors and χ⁽²⁾ with their ground state (8 atoms, 4×4×4 k-mesh, 9×9×9 k-mesh for the density and further k-points of its own for the field's response): 20 min on 16 vCPUs (AMD EPYC).", "r²SCAN+rVV10 finite-difference Γ-point phonons with their ground state (8 atoms, 200 k-points): 2.1 min on 16 vCPUs (AMD EPYC).", "r²SCAN DFPT permittivity and Born charges with their ground state (8 atoms, 200 k-points, further k-points of its own for the field's response): 84 s on 16 vCPUs (AMD EPYC).", "Together these used 6.4 vCPU-hours."]}}